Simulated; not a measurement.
{"formula": "Ba3GeSe4", "space_group": "Pmn2_1", "property": "electric field gradients and quadrupole couplings", "method": {"name": "r²SCAN+rVV10", "program": "dft", "known_error": "In our tests on 74 crystals, 83 quadrupole couplings of various elements lay typically 10% from the measured ones, and within 25% four times in five, though small ones can be far off."}, "notes": ["The gradients are for atoms at rest. Vzz is the tensor's principal value of largest size. A coupling is the size of eQVzz/h, for the isotope's tabulated quadrupole moment Q (Stone, IAEA, INDC(NDS)-0833, 2021). A site's number counts its element's sites in the structure's order.", "The remaining notes are on the crystal's structure and ground state.", "The gap in r²SCAN+rVV10 is typically 20 to 30% too narrow, by our tests."], "values": {"sites": {"Ba1": {"Vzz_1e21_V_per_m2": 2.06, "asymmetry": 0.74, "Vzz_axis": "at 38° to its shortest bond (to Se)", "isotope": "137Ba", "quadrupole_coupling_size_MHz": 11.8, "highest_NQR_line_MHz": 6.4}, "Ba2": {"Vzz_1e21_V_per_m2": 4.18, "asymmetry": 0.33, "Vzz_axis": "at 33° to its shortest bond (to Se)", "isotope": "137Ba", "quadrupole_coupling_size_MHz": 23.9, "highest_NQR_line_MHz": 12.2}, "Ge": {"Vzz_1e21_V_per_m2": 14.1, "asymmetry": 0.4, "isotope": "73Ge", "quadrupole_coupling_size_MHz": 66.8, "highest_NQR_line_MHz": 11.0}, "Se1": {"Vzz_1e21_V_per_m2": 21.5, "asymmetry": 0.04}, "Se2": {"Vzz_1e21_V_per_m2": 21.4, "asymmetry": 0.04}, "Se3": {"Vzz_1e21_V_per_m2": 9.77, "asymmetry": 0.02}}}, "structure": {"cell": {"a": 12.84, "b": 6.528, "c": 6.527}, "sites": [["Ba", "2a", 0, 0.2437, 0], ["Ba", "4b", 0.25, 0.2484, 0.4942], ["Ge", "2a", 0, 0.7837, 0.4587], ["Se", "2a", 0, 0.1672, 0.4966], ["Se", "2a", 0, 0.7482, 0.0749], ["Se", "4b", 0.244, 0.7489, 0.4927]], "relaxed_in": "r²SCAN+rVV10", "starting_structure": "a calculated one from the Alexandria database"}, "ground_state": {"method": "r²SCAN+rVV10", "program": "dft", "energy_above_hull_meV_per_atom": 90, "magnetic_order": "none"}, "run_times": {"this_property": ["r²SCAN+rVV10 single point with electric field gradients (16 atoms, 64 k-points): 54 s on 4 vCPUs (AMD EPYC)."]}}